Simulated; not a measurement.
{"formula": "TlScF4", "space_group": "C2/c", "property": "electric field gradients and quadrupole couplings", "method": {"name": "r²SCAN", "program": "dft", "known_error": "In our tests on 74 crystals, 83 quadrupole couplings of various elements lay typically 10% from the measured ones, and within 25% four times in five, though small ones can be far off."}, "notes": ["The gradients are for atoms at rest. Vzz is the tensor's principal value of largest size. A coupling is the size of eQVzz/h, for the isotope's tabulated quadrupole moment Q (Stone, IAEA, INDC(NDS)-0833, 2021). A site's number counts its element's sites in the structure's order.", "Spin–orbit coupling is left out, which can move the gradients at and beside Tl. In our tests it moved some heavy elements' by next to nothing, and Bi's in Bi₂Se₃ by over half.", "We haven't compared a gradient at Tl with measurement, so the known error doesn't cover it.", "The remaining notes are on the crystal's structure and ground state.", "The gap of a halide in r²SCAN is typically 25 to 35% too narrow, by our tests.", "With spin–orbit coupling a gap in r²SCAN is usually too narrow, so it needn't be nearer the real one than the gap without."], "structure": {"cell": {"a": 13.614, "b": 5.314, "c": 5.691, "beta": 107.24}, "sites": [["Tl", "4e", 0, 0.2343, 0.25], ["Sc", "4c", 0.25, 0.25, 0], ["F", "8f", 0.1076, 0.3761, 0.9308], ["F", "8f", 0.2093, 0.0472, 0.6802]], "relaxed_in": "r²SCAN", "starting_structure": "a calculated one from the Alexandria database"}, "values": {"sites": {"Tl": {"Vzz_1e21_V_per_m2": -8.78, "asymmetry": 0.68}, "Sc": {"Vzz_1e21_V_per_m2": -3.89, "asymmetry": 0.03, "Vzz_axis": "towards a neighbouring F", "isotope": "45Sc", "quadrupole_coupling_size_MHz": 20.7, "highest_NQR_line_MHz": 4.44}, "F1": {"Vzz_1e21_V_per_m2": 2.77, "asymmetry": 0.71}, "F2": {"Vzz_1e21_V_per_m2": 4.66, "asymmetry": 0.18}}}, "ground_state": {"method": "r²SCAN", "program": "dft", "energy_above_hull_meV_per_atom": 0, "magnetic_order": "none"}, "notes_on_the_results": {"notes": ["Among the atoms of Sc, Vzz lies along 2 different directions."]}, "run_times": {"this_property": ["r²SCAN single point with electric field gradients (12 atoms, 200 k-points): 19 s on 4 vCPUs (Intel Xeon)."]}}